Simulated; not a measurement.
{"formula": "SrAg2GaF8", "space_group": "P2/m", "property": "orbital make-up of the electronic states", "method": {"name": "r²SCAN, with Löwdin's projections of the states", "program": "our DFT code", "known_error": "In our tests on 61 crystals, our DFT code and VASP agreed within 0.05 eV on a centre and 1 point on a share nine times in ten, but another choice of orbitals often changes a share by 10 to 60% of itself, and typically moves a centre by 0.1 eV, or by 0.3 for an early metal's d and 0.7 for a metal's p."}, "notes": ["Our DFT code projects the states on free atoms' orbitals, made orthogonal by Löwdin's method, and our own script averages over energy, so counts and shares are approximate.", "A shell's centre is the mean energy of the middle 80% of its filled states, over all its element's atoms, and its marks are the means around their 10% and 90% points. Its count includes its share of the bonds, so a formally empty shell has one too.", "What a shell has below the lowest energy that is counted, as in the 2s bands of N, O and F, is left out, so its count can be short.", "Energies are from the valence-band top, and states are counted down to −12 eV, or −17 for Ga 4s. A shell may have gaps between its marks, so its centre is a mean and needn't be a level. Weight in a distant band can pull a mark far out, and the centre too.", "The shares of the highest filled and the lowest empty state are means over any states that are degenerate with them. Those within 0.3 eV can differ, since a flatter band nearby can outweigh that state.", "The rest of the states lies in shells that aren't named, such as most elements' outer s, or in no orbital, as between the atoms. Most metals' empty p shells aren't projected on, so their neighbours' counts and shares take in part of that weight.", "The empty d shell of Sr is projected on for the shares, and not for the counts.", "The d shell of Sr is wide enough to take in part of the neighbours' states, so its weight in the filled states can be too high.", "The remaining notes are on the crystal's structure and ground state.", "r²SCAN can choose the wrong magnetic order, or give one to a crystal that really has none."], "caution": "The crystal's structure or ground state is in some doubt; see the notes after the results.", "structure": {"cell": {"a": 4.555, "b": 7.035, "c": 5.331, "beta": 96.16}, "sites": [["Ag", "2i", 0, 0.2618, 0], ["Sr", "1g", 0.5, 0, 0.5], ["Ga", "1h", 0.5, 0.5, 0.5], ["F", "2m", 0.0267, 0, 0.2409], ["F", "2n", 0.1365, 0.5, 0.2808], ["F", "4o", 0.3874, 0.2999, 0.7084]], "relaxed_in": "r²SCAN", "starting_structure": "a calculated one from the Alexandria database"}, "values": {"filled_shells": {"Ag 4d": {"electrons_per_atom": 9.6, "centre_eV": -1.64, "lower_mark_eV": -4.1, "upper_mark_eV": -0.5}, "Ga 4s": {"electrons_per_atom": 0.4, "centre_eV": -6.72, "lower_mark_eV": -6.8, "upper_mark_eV": -5.8}, "Ga 4p": {"electrons_per_atom": 0.5, "centre_eV": -4.76, "lower_mark_eV": -5.4, "upper_mark_eV": -2.9}, "F 2p": {"electrons_per_atom": 5.6, "centre_eV": -3.46, "lower_mark_eV": -5.1, "upper_mark_eV": -1.8}}, "shares_within_0.3_eV_of_the_valence_band_top_percent": {"Ag 4d": 71, "F 2p": 27, "the rest": 2}, "shares_within_0.3_eV_of_the_conduction_band_bottom_percent": {"Ag 4d": 66, "F 2p": 32, "the rest": 1}, "shares_of_the_highest_filled_state_percent": {"Ag 4d": 68, "F 2p": 30, "the rest": 1}, "shares_of_the_lowest_empty_state_percent": {"Ag 4d": 68, "F 2p": 29, "Ga 4s": 1, "the rest": 2}, "other_spins_edge_below_the_valence_band_top_eV": 0.27, "other_spins_edge_above_the_conduction_band_bottom_eV": 2.94, "top_and_bottom_have_opposite_spins": false}, "ground_state": {"method": "r²SCAN", "program": "our DFT code", "energy_above_hull_meV_per_atom": 64, "magnetic_order": "ferromagnetic", "kind_of_order_is_decided_in_this_method": false}, "notes_on_the_results": {"notes": ["The remaining notes are on the crystal's structure and ground state.", "The magnetic order is undecided, since the lowest states are too close to rank with confidence.", "The gap depends on the order: in r²SCAN and on the same k-points, another state, with opposed spins and no net moment, has a gap that is 0.22 eV wider.", "Without a U, the gap in r²SCAN of a compound with moments on an open d shell can be several times too narrow."]}, "run_times": {"this_property": ["Our DFT code, r²SCAN single point with density of states, 2 runs (12 atoms, 168 k-points, 1,056-point k-mesh for the density of states, spin-polarised): 53 to 57 s each on 16 vCPUs (AMD EPYC).", "Of these, the runs added for the analysis of the shells (methods run: r²SCAN) used 14 vCPU-minutes.", "Of these, the runs added for the analysis of the band edges (methods run: r²SCAN) used 15 vCPU-minutes.", "A calculation may also rest on runs that weren't added for it."]}}